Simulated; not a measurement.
{"formula": "Rb2NiO2", "space_group": "I4/mmm", "property": "quasiparticle band gap", "method": {"name": "G₀W₀ from r²SCAN, without phonons or spin–orbit coupling, but for the values that name the coupling", "program": "VASP 6.6.1", "known_error": "In our tests on 16 magnetic insulators of 3d metals, G₀W₀ from r²SCAN missed the measured gap, mostly an optical one, by 0.35 eV on average and by 1.1 at worst, and was usually too narrow."}, "notes": ["The d orbitals of Ni are filled as in the ground state, but neither r²SCAN nor G₀W₀ has a U.", "Whether the gap is direct is judged in the zone of the magnetic cell, which is twice as large as the crystal's primitive cell and folds its bands.", "In our tests from r²SCAN on three crystals with straight Ni–O–Ni or Ni–F–Ni links, finding the basis's effect with parallel spins left the gap 0.2 to 0.35 eV too narrow.", "Excitations within a partly filled d shell can absorb light far below this gap.", "VASP gives the quasiparticle levels, in the ground state's magnetic order, and our own scripts extrapolate them in k-points and basis and interpolate them between k-points.", "The remaining notes are on the crystal's structure and ground state.", "r²SCAN+U can choose the wrong magnetic order, or give one to a crystal that really has none."], "caution": "Some of these results are doubtful; see the notes after them.", "structure": {"cell": {"a": 4.142, "c": 13.169}, "sites": [["Rb", "4e", 0, 0, 0.3458], ["Ni", "2a", 0, 0, 0], ["O", "4e", 0, 0, 0.1287]], "relaxed_in": "r²SCAN+U (U = 2.4 eV on Ni)", "starting_structure": "a measured one from the Crystallography Open Database"}, "values": {"band_gap_eV": 4.16, "gap_type": "indirect, but nearly direct", "least_direct_gap_eV": 4.2, "numerical_error_eV": 0.22, "band_gap_with_spin_orbit_eV": 4.1, "band_gap_in_r²SCAN_eV": 2.04, "quasiparticle_weight_at_valence_top": 0.72, "quasiparticle_weight_at_conduction_bottom": 0.69}, "ground_state": {"method": "r²SCAN+U", "program": "our DFT code", "energy_above_hull_meV_per_atom": 0, "band_gap_eV": 2.68, "magnetic_order": "antiferromagnetic"}, "notes_on_the_results": {"notes": ["Other k-points, in another valley or along a flat band, lie so near an edge in energy that whether the gap is direct is too close to tell.", "By their charge within the atoms' spheres, the states at the top are 44% Ni d, 12% O p and 12% Ni s, and those at the bottom 64% Ni d and 21% O p. In these runs r²SCAN's own gap is 2.04 eV. The electrons' permittivity ε∞, in the RPA on r²SCAN's orbitals, is 2.7 on the finest mesh. The quasiparticles' weights Z are 0.72 at the top and 0.69 at the bottom.", "Convergence: meshes of 4 and 8 k-points, with the screening and the empty bands cut off at 100 eV, put the two edge states 4.87 eV apart. Extrapolating the mesh changes that by −0.01 eV, and extrapolating the basis by −0.70 eV. These steps are numerical, and only their sum is G₀W₀'s gap. The basis's effect was found on a coarse mesh, in the chemical cell with parallel spins, with cutoffs of up to 400 eV, and carried to these states by a fit on their orbitals. The gap's numerical error is about ±0.22 eV, mostly from the basis.", "With spin–orbit coupling and the spins along c, the gap is 4.10 eV. The shifts are those of like states in self-consistent r²SCAN+U, at the edges' k-points and others near them in energy. That run has a U of 4 eV, starts from the collinear filling of the d orbitals, and tries no other.", "The remaining notes are on the crystal's structure and ground state.", "Learned potentials relaxed some other structures of this formula and put them higher, and DFT didn't calculate them, so one may still be lower.", "The lowest calculated mixture of competing phases rests on the fitted energy of Ni, with which that metal's compounds are usually off by 0.1 eV for each of its atoms, and seldom by over 0.3. Alloys and other metal-rich compounds of Ni are left out in r²SCAN+U, and one of them might lower the mixture."]}, "run_times": {"this_property": ["VASP, G₀W₀@r²SCAN quasiparticle energies with ground states in r²SCAN+U and r²SCAN, 4 runs (spin-polarised): from 1.9 min (5 atoms, 9 k-points, 288 bands, 100 eV screening cutoff) to 9.2 min (5 atoms, 9 k-points, 1,104 bands, 260 eV screening cutoff) on 16 vCPUs (AMD EPYC), summing to 25 min.", "VASP, G₀W₀@r²SCAN quasiparticle energies with ground states in r²SCAN+U and r²SCAN (5 atoms, 9 k-points, 2,080 bands, 400 eV screening cutoff, spin-polarised): 37 min on 32 vCPUs (AMD EPYC).", "VASP, r²SCAN+U band energies with and without spin–orbit coupling, including ground states in r²SCAN+U and r²SCAN (10 atoms, 4 k-points, spin-polarised): 7.4 min on 16 vCPUs (AMD EPYC).", "Together these used 29 vCPU-hours."]}}